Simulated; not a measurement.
{"formula": "ScMgCu4", "space_group": "F-43m", "property": "relaxed structure and formation energy", "method": {"name": "r²SCAN", "program": "dft", "known_error": "On alloys and other crystals with few anions or none in our tests, it missed measured formation enthalpies by 0.05 eV per atom and volumes by 1.5% on average. Its competing phases and elements may have used any of our builds. Put on one zero, their energies agreed within 0.13 meV per atom in nine of ten, but about one magnetic run in fifty ended in another state."}, "notes": ["A learned potential took the relaxation's first steps, and DFT finished it. No distortion of lower symmetry was looked for, except any that an order of spins or orbitals brings, so the crystal may be unstable against one.", "The hull is built from a list of measured and predicted phases of these elements, in the same method. Most of those were relaxed by a learned potential and then loosely by DFT, which in a few left the potential's cell as it was.", "In our tests the cohesive energies of 22 transition metals missed by 0.4 eV per atom on average, and a compound carries its elements' errors in proportion.", "The states at the Fermi level are averaged over about 0.1 eV.", "The formation energy is relative to hcp Sc (ferromagnetic in r²SCAN, unlike the real metal; the moments lower that metal by about 40 meV per Sc atom), hcp Mg and fcc Cu.", "Our list of phases has no other structure of this formula, so none was compared."], "values": {"formation_energy_eV_per_atom": -0.226, "energy_above_hull_meV_per_atom": 0, "cohesive_energy_eV_per_atom": 3.78, "band_gap_eV": 0.0, "states_at_fermi_level_per_eV_per_atom": 0.45, "unenhanced_sommerfeld_coefficient_mJ_per_K2_per_mol_of_atoms": 1.06, "density_g_per_cm3": 6.26, "volume_Å3_per_atom": 14.3, "magnetic_order": "none", "dimensions_of_bonding": 3, "is_polar": false, "nearest_neighbours_Å": {"Cu–Cu": 2.47, "Mg–Cu": 2.9, "Sc–Cu": 2.9}, "neighbours": {"Sc": "12 Cu at 2.90 Å and 4 Mg at 3.03 Å", "Mg": "12 Cu at 2.90 Å and 4 Sc at 3.03 Å", "Cu": "6 Cu (3 at 2.47 and 3 at 2.49 Å), 3 Mg at 2.90 Å and 3 Sc at 2.90 Å [icosahedron]"}, "lowest_mixture_of_other_formulas": [{"formula": "ScMg3Cu8", "space_group": "R3m", "share_of_atoms": 0.5, "formation_energy_eV_per_atom": -0.171, "structure_is_from": "Alexandria"}, {"formula": "Sc3MgCu8", "space_group": "P3m1", "share_of_atoms": 0.5, "formation_energy_eV_per_atom": -0.227, "structure_is_from": "Alexandria"}], "energy_above_that_mixture_meV_per_atom": -27}, "structure": {"cell": {"a": 7.002}, "sites": [["Sc", "4a", 0, 0, 0], ["Mg", "4c", 0.25, 0.25, 0.25], ["Cu", "16e", 0.6245, 0.6245, 0.6245]], "relaxed_in": "r²SCAN", "before_relaxation": {"source": "a calculated one from the Open Quantum Materials Database", "space_group": "F-43m", "cell": {"a": 7.043}, "sites": [["Sc", "4a", 0, 0, 0], ["Mg", "4c", 0.25, 0.25, 0.25], ["Cu", "16e", 0.6245, 0.6245, 0.6245]]}}, "notes_on_the_results": {"notes": ["The relaxed crystal is itself among the listed phases, one built by analogy with a form of YMgCu₄.", "No lower state came from starting with parallel or opposed spins."]}, "run_times": {"relaxation_and_ground_state": ["The learned potential PET-MAD, first guess at the structure, which DFT may not use (6 atoms): 16 s on 4 vCPUs (Intel Xeon).", "r²SCAN single point, 10 runs: from 5 s (6 atoms, 8×8×8 k-mesh, light settings) to 28 s (12 atoms, 256 k-points, spin-polarised, light settings) on 4 vCPUs (AMD EPYC), summing to 1.7 min.", "r²SCAN relaxation (6 atoms, 432 k-points, 4 steps): 9 s on 4 vCPUs (AMD EPYC).", "r²SCAN single point with band energies (6 atoms, 8×8×8 k-mesh, bands at 96 k-points): 11 s on 4 vCPUs (AMD EPYC).", "Together these used 9.1 vCPU-minutes."]}}